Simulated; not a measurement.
{"formula": "Sr5TeSe4", "space_group": "I4/m", "property": "lattice thermal conductivity", "of": {"temperature_K": 300}, "method": {"name": "the phonons' Boltzmann equation with three-phonon, four-phonon and isotope scattering, and wave-like tunnelling between branches, on forces from r²SCAN+rVV10", "program": "The DFT code, phono3py 4.13 and FourPhonon 1.3, with our own scripts for the force constants", "known_error": "In our test of r²SCAN near 300 K on 44 crystals that are bonded in three dimensions, it lay typically 13% above single crystals' measured values and 50% above polycrystals', and one in ten was off by a factor of 2."}, "notes": ["Te and Se are ordered here on sites with like surroundings, over which a real sample may mix them at random. The conductivity is the ordered model's. Scattering by disorder is left out, so the disordered alloy's may be several times lower, above all where it mixes unlike masses.", "The conductivity is a mean over directions, for the perfect lattice as it is at 0 K, whether or not that survives to this temperature.", "The force constants were fitted to the forces in 128 randomly displaced supercells, with Born charges found by perturbation theory with r²SCAN.", "The strongest bonds set the cubic forces' share, which says little of a loosely held atom.", "The carriers' medians are weighted by the heat that each mode carries, and that of the free path needn't be the product of the other two. These medians follow whichever modes still carry the heat, so more scattering can raise them.", "Branches are counted from the lowest at each wavevector.", "The phonons' mesh has 882 wavevectors, and a listed mode's share of the heat is that of all its equivalent wavevectors together. The modes nearest Γ also stand for the longer waves that the mesh misses, so their shares, and those of the lowest frequencies, depend on the mesh.", "Tunnelling between branches is in the conductivity, and is left out of the shares of the heat and of the medians.", "An element's sites are numbered in the order in which the structure lists them.", "Wavevectors q are in the reciprocal axes of the conventional cell.", "The values leave out spin–orbit coupling.", "The remaining notes are on the crystal's structure and ground state.", "The gap in r²SCAN+rVV10 is typically 20 to 30% too narrow, by our tests.", "With spin–orbit coupling a gap in r²SCAN+rVV10 is usually too narrow, so it needn't be nearer the real one than the gap without."], "structure": {"cell": {"a": 10.001, "c": 6.344}, "sites": [["Sr", "2a", 0, 0, 0], ["Sr", "8h", 0.1907, 0.3953, 0], ["Te", "2b", 0, 0, 0.5], ["Se", "8h", 0.1025, 0.6991, 0]], "relaxed_in": "r²SCAN+rVV10", "starting_structure": "a calculated one from the Alexandria database"}, "values": {"conductivity_W_per_m_K": 7.6, "conductivity_by_axis_W_per_m_K": {"a": 7.3, "b": 7.3, "c": 8.1}, "isotopically_pure_conductivity_W_per_m_K": 7.8, "conductivity_in_100_nm_grains_W_per_m_K": 5.0, "conductivity_by_axis_within_one_100_nm_grain_W_per_m_K": {"a": 4.8, "b": 4.8, "c": 5.4}, "frequency_below_which_heat_is_carried_in_100_nm_grains_cm-1": {"50%": 72, "90%": 113}, "percent_of_heat_by_the_lowest_three_branches_in_100_nm_grains": 45, "lattice_thermal_diffusivity_mm2_per_s": 6.0, "isochoric_heat_capacity_MJ_per_m3_K": 1.27, "heat_carriers": {"median_free_path_nm": 34, "median_speed_km_per_s": 2.1, "median_lifetime_ps": 16, "percent_of_heat_capacity_that_carries_half_the_heat": 4.5}, "frequency_below_which_heat_is_carried_cm-1": {"50%": 59, "90%": 105}, "percent_of_heat_by_frequency_cm-1": {"0 to 20": 14, "20 to 40": 18, "40 to 60": 19, "60 to 80": 21, "80 to 100": 15, "100 to 120": 9, "over 120": 4}, "percent_of_heat_by_branch": {"1": 30, "2": 15, "3": 12, "4": 5, "5": 4, "6": 4, "7 to 30": 29}, "modes_that_carry_the_most_heat": [{"branch": 1, "at": "q = (1/7, 0, 0)", "equivalent_wavevectors": 4, "frequency_cm-1": 10, "speed_km_per_s": 2.1, "lifetime_ps": 740, "percent_of_heat": 4.4}, {"branch": 1, "at": "q = (1/7, 1/7, 0)", "equivalent_wavevectors": 4, "frequency_cm-1": 14, "speed_km_per_s": 2.1, "lifetime_ps": 420, "percent_of_heat": 2.2}, {"branch": 1, "at": "q = (0, 0, 1/9)", "equivalent_wavevectors": 2, "frequency_cm-1": 12, "speed_km_per_s": 2.1, "lifetime_ps": 530, "percent_of_heat": 2.0}, {"branch": 2, "at": "q = (0, 0, 1/9)", "equivalent_wavevectors": 2, "frequency_cm-1": 12, "speed_km_per_s": 2.1, "lifetime_ps": 530, "percent_of_heat": 2.0}, {"branch": 1, "at": "q = (1/7, 0, 1/9)", "equivalent_wavevectors": 8, "frequency_cm-1": 17, "speed_km_per_s": 2.5, "lifetime_ps": 71, "percent_of_heat": 1.2}, {"branch": 3, "at": "q = (1/7, 0, 1/9)", "equivalent_wavevectors": 8, "frequency_cm-1": 31, "speed_km_per_s": 4.1, "lifetime_ps": 23, "percent_of_heat": 1.1}, {"branch": 3, "at": "q = (1/7, 1/7, 1/9)", "equivalent_wavevectors": 8, "frequency_cm-1": 36, "speed_km_per_s": 4.0, "lifetime_ps": 26, "percent_of_heat": 1.0}, {"branch": 1, "at": "q = (2/7, 0, 0)", "equivalent_wavevectors": 4, "frequency_cm-1": 20, "speed_km_per_s": 2.0, "lifetime_ps": 220, "percent_of_heat": 0.9}], "heat_capacity_weighted_anharmonic_linewidth_percent_of_frequency": 0.88, "cubic_forces_at_classical_thermal_displacements_percent_of_harmonic": 19, "four_phonon_percent_of_heat_carrying_phonons_scattering": 14, "tunnelling_percent_of_conductivity": 3}, "ground_state": {"method": "r²SCAN+rVV10", "program": "dft", "energy_above_hull_meV_per_atom": 18, "magnetic_order": "none"}, "notes_on_the_results": {"notes": ["The conductivity would be 24% higher without four-phonon scattering, and 2% lower in the relaxation-time approximation.", "Our own correction for the longest sound waves, which phono3py's mesh samples poorly, gives 7% of the conductivity.", "The grains' walls are taken to scatter every phonon. The conductivity in grains includes 0.23 W/(m K) of tunnelling, which was calculated again with the walls' scattering added to the modes' widths. The values by axis within one grain include tunnelling.", "By the fitted force constants, the lowest optical mode at Γ is 66 cm⁻¹, moving the atoms mostly along c, with 48% of its kinetic energy on Te and 44% on Sr (27% on Sr1 and 17% on Sr2); and the lowest mode of the waves that double the cell, at q = (1/2, 1/2, 0), is 44 cm⁻¹, moving the atoms mostly along c, with 43% of its kinetic energy on Sr (26% on Sr1 and 17% on Sr2), 40% on Te and 17% on Se. A mode can be low because its atoms are heavy, so these shares needn't show which atom is held most loosely.", "A separate calculation of its harmonic spectrum, by frozen waves, found no imaginary mode at its own wavevectors."]}, "run_times": {"this_property": ["Drawing of randomly displaced supercells: 1 s on 4 vCPUs (AMD EPYC).", "r²SCAN+rVV10 single point, 128 runs: from 8 s (50 atoms, 4 k-points) to 28 s (50 atoms, 12 k-points) on 16 vCPUs, summing to 34 min.", "r²SCAN+rVV10 single point, 4 runs (30 atoms, 6 k-points): 24 s each on 4 vCPUs (AMD EPYC), summing to 96 s.", "r²SCAN DFPT permittivity and Born charges with their ground state (10 atoms, 45 k-points, further k-points of its own for the field's response): 23 s on 16 vCPUs (AMD EPYC).", "phono3py and FourPhonon, phonon Boltzmann transport with three-phonon scattering and randomly sampled four-phonon processes, after a fit of force constants to given forces (10 atoms, 882 three-phonon q-points): 3.6 min on 16 vCPUs (AMD EPYC).", "Together these used 10 vCPU-hours."]}}